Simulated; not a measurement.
{"formula": "NH5FeP3O10", "space_group": "C2/c", "property": "infrared spectrum", "method": {"name": "r²SCAN+U (U = 2.5 eV on Fe), from the harmonic vibrations at Γ and the Born charges, with those charges from Berry phases, and with the electronic permittivity in HSE06", "program": "dft", "known_error": "In our tests of r²SCAN on 200 measured infrared and Raman lines of 41 crystals, half of the frequencies were within 1.6% and nine in ten within 7%, soft ones worst, but no intensity was compared with a measurement; none of those tests was on a magnet."}, "notes": ["In our tests HSE06's electronic permittivity was 5% below the measured one in MnO, and 7 to 25% below PBEsol+U's in four oxides.", "By symmetry, the optical modes are 26Ag + 28Bg, seen in Raman spectra alone; and 31Au + 32Bu, seen in infrared spectra alone.", "Only a few kinds of bond are examined in naming a mode's motion, so it may also stretch others.", "The lines are at their harmonic, transverse frequencies, and a negative one is imaginary. Stability away from Γ wasn't calculated. Intensities are areas, averaged over directions and for a mole of the formula as it's written. A relative one has the largest as 100, and is null where symmetry forbids the line. Brackets give the direction of the field that is absorbed. Only the main shares of the kinetic energy are given.", "The remaining notes are on the crystal's structure and ground state.", "In our tests on oxides, the gap in r²SCAN with a U missed measured ones by 0.5 eV on average, and was about as often too wide as too narrow.", "r²SCAN+U can choose the wrong magnetic order, or give one to a crystal that really has none."], "caution": "Some of these results are doubtful; see the notes after them.", "structure": {"cell": {"a": 12.204, "b": 8.275, "c": 9.579, "beta": 113.39}, "sites": [["N", "4e", 0, 0.5508, 0.25], ["H", "4c", 0.25, 0.25, 0], ["H", "8f", 0.0092, 0.4771, 0.3392], ["H", "8f", 0.0754, 0.3778, 0.78], ["Fe", "4d", 0.25, 0.25, 0.5], ["P", "4e", 0, 0.1183, 0.25], ["P", "8f", 0.2125, 0.0728, 0.7934], ["O", "8f", 0.0736, 0.2139, 0.3887], ["O", "8f", 0.0812, 0.004, 0.1995], ["O", "8f", 0.1877, 0.2221, 0.8704], ["O", "8f", 0.2121, 0.4474, 0.5945], ["O", "8f", 0.2402, 0.3877, 0.3252]], "relaxed_in": "r²SCAN+U (U = 2.5 eV on Fe)", "starting_structure": "a calculated one from the Materials Project"}, "values": {"infrared_active_lines": 63, "strongest_line_cm-1": null, "as_calculated_for_the_unstable_structure": {"strongest_line_cm-1": null, "its_intensity_km_per_mol": null, "total_intensity_km_per_mol": 24707, "highest_polar_longitudinal_frequency_cm-1": 3513, "lines": [{"frequency_cm-1": -392, "symmetry": "Bu (⊥ b)", "relative_intensity": 100, "raman_active": false, "kinetic_energy": "H 53%, P 26%"}, {"frequency_cm-1": -223, "symmetry": "Au (∥ b)", "relative_intensity": 24, "raman_active": false, "kinetic_energy": "Fe 34%, H 30%, P 20%"}, {"frequency_cm-1": -9, "symmetry": "Bu (⊥ b)", "relative_intensity": 2, "raman_active": false, "kinetic_energy": "N 47%, H 43%", "motion": "shifts NH₄ groups"}, {"frequency_cm-1": 12, "symmetry": "Bg", "relative_intensity": null, "raman_active": true, "kinetic_energy": "O 75%, P 22%"}, {"frequency_cm-1": 71, "symmetry": "Bg", "relative_intensity": null, "raman_active": true, "kinetic_energy": "O 73%"}, {"frequency_cm-1": 77, "symmetry": "Bu (⊥ b)", "relative_intensity": 0, "raman_active": false, "kinetic_energy": "O 91%"}, {"frequency_cm-1": 93, "symmetry": "Ag", "relative_intensity": null, "raman_active": true, "kinetic_energy": "O 77%, P 18%"}, {"frequency_cm-1": 94, "symmetry": "Au (∥ b)", "relative_intensity": 0, "raman_active": false, "kinetic_energy": "O 67%, P 17%"}, {"frequency_cm-1": 101, "symmetry": "Bu (⊥ b)", "relative_intensity": 0, "raman_active": false, "kinetic_energy": "O 50%, N 21%, H 17%"}, {"frequency_cm-1": 106, "symmetry": "Au (∥ b)", "relative_intensity": 1, "raman_active": false, "kinetic_energy": "O 77%"}, {"frequency_cm-1": 113, "symmetry": "Bg", "relative_intensity": null, "raman_active": true, "kinetic_energy": "N 47%, H 26%, O 20%", "motion": "shifts NH₄ groups"}, {"frequency_cm-1": 113, "symmetry": "Ag", "relative_intensity": null, "raman_active": true, "kinetic_energy": "O 63%, P 27%"}, {"frequency_cm-1": 114, "symmetry": "Bu (⊥ b)", "relative_intensity": 0, "raman_active": false, "kinetic_energy": "O 70%, P 24%"}, {"frequency_cm-1": 135, "symmetry": "Bg", "relative_intensity": null, "raman_active": true, "kinetic_energy": "O 36%, N 29%, H 20%"}, {"frequency_cm-1": 142, "symmetry": "Bg", "relative_intensity": null, "raman_active": true, "kinetic_energy": "H 40%, O 30%, N 26%"}, {"frequency_cm-1": 170, "symmetry": "Bu (⊥ b)", "relative_intensity": 2, "raman_active": false, "kinetic_energy": "Fe 38%, O 34%"}, {"frequency_cm-1": 170, "symmetry": "Bu (⊥ b)", "relative_intensity": 0, "raman_active": false, "kinetic_energy": "O 43%, H 37%, N 17%"}, {"frequency_cm-1": 170, "symmetry": "Au (∥ b)", "relative_intensity": 0, "raman_active": false, "kinetic_energy": "O 45%, Fe 25%"}, {"frequency_cm-1": 177, "symmetry": "Ag", "relative_intensity": null, "raman_active": true, "kinetic_energy": "N 42%, O 32%, H 19%"}, {"frequency_cm-1": 186, "symmetry": "Bg", "relative_intensity": null, "raman_active": true, "kinetic_energy": "O 61%"}, {"frequency_cm-1": 193, "symmetry": "Au (∥ b)", "relative_intensity": 0, "raman_active": false, "kinetic_energy": "Fe 42%, O 29%, N 18%"}, {"frequency_cm-1": 194, "symmetry": "Au (∥ b)", "relative_intensity": 0, "raman_active": false, "kinetic_energy": "O 63%, Fe 19%, P 17%"}, {"frequency_cm-1": 197, "symmetry": "Bu (⊥ b)", "relative_intensity": 1, "raman_active": false, "kinetic_energy": "O 48%, N 24%"}, {"frequency_cm-1": 197, "symmetry": "Ag", "relative_intensity": null, "raman_active": true, "kinetic_energy": "O 58%, N 17%, P 16%"}, {"frequency_cm-1": 202, "symmetry": "Ag", "relative_intensity": null, "raman_active": true, "kinetic_energy": "O 79%, P 19%"}, {"frequency_cm-1": 216, "symmetry": "Bg", "relative_intensity": null, "raman_active": true, "kinetic_energy": "O 43%, N 23%, H 20%"}, {"frequency_cm-1": 222, "symmetry": "Bu (⊥ b)", "relative_intensity": 5, "raman_active": false, "kinetic_energy": "O 38%, Fe 26%, N 22%"}, {"frequency_cm-1": 227, "symmetry": "Au (∥ b)", "relative_intensity": 11, "raman_active": false, "kinetic_energy": "O 42%, Fe 36%"}, {"frequency_cm-1": 234, "symmetry": "Bg", "relative_intensity": null, "raman_active": true, "kinetic_energy": "O 65%, H 22%"}, {"frequency_cm-1": 248, "symmetry": "Bg", "relative_intensity": null, "raman_active": true, "kinetic_energy": "O 86%"}, {"frequency_cm-1": 252, "symmetry": "Au (∥ b)", "relative_intensity": 2, "raman_active": false, "kinetic_energy": "O 80%"}, {"frequency_cm-1": 262, "symmetry": "Bu (⊥ b)", "relative_intensity": 4, "raman_active": false, "kinetic_energy": "Fe 55%, O 32%"}, {"frequency_cm-1": 265, "symmetry": "Ag", "relative_intensity": null, "raman_active": true, "kinetic_energy": "O 93%"}, {"frequency_cm-1": 265, "symmetry": "Bu (⊥ b)", "relative_intensity": 12, "raman_active": false, "kinetic_energy": "O 46%, Fe 42%"}, {"frequency_cm-1": 282, "symmetry": "Au (∥ b)", "relative_intensity": 0, "raman_active": false, "kinetic_energy": "H 81%", "motion": "turns NH₄ groups"}, {"frequency_cm-1": 284, "symmetry": "Ag", "relative_intensity": null, "raman_active": true, "kinetic_energy": "H 88%", "motion": "turns NH₄ groups"}, {"frequency_cm-1": 317, "symmetry": "Bu (⊥ b)", "relative_intensity": 4, "raman_active": false, "kinetic_energy": "O 73%, Fe 20%"}, {"frequency_cm-1": 321, "symmetry": "Ag", "relative_intensity": null, "raman_active": true, "kinetic_energy": "O 94%"}, {"frequency_cm-1": 322, "symmetry": "Au (∥ b)", "relative_intensity": 3, "raman_active": false, "kinetic_energy": "O 73%, Fe 23%"}, {"frequency_cm-1": 323, "symmetry": "Bg", "relative_intensity": null, "raman_active": true, "kinetic_energy": "O 87%"}, {"frequency_cm-1": 331, "symmetry": "Bg", "relative_intensity": null, "raman_active": true, "kinetic_energy": "O 88%"}, {"frequency_cm-1": 332, "symmetry": "Au (∥ b)", "relative_intensity": 9, "raman_active": false, "kinetic_energy": "O 72%"}, {"frequency_cm-1": 348, "symmetry": "Bu (⊥ b)", "relative_intensity": 3, "raman_active": false, "kinetic_energy": "O 71%, Fe 18%"}, {"frequency_cm-1": 354, "symmetry": "Bu (⊥ b)", "relative_intensity": 0, "raman_active": false, "kinetic_energy": "H 55%, O 35%"}, {"frequency_cm-1": 355, "symmetry": "Ag", "relative_intensity": null, "raman_active": true, "kinetic_energy": "O 87%"}, {"frequency_cm-1": 362, "symmetry": "Au (∥ b)", "relative_intensity": 0, "raman_active": false, "kinetic_energy": "O 84%"}, {"frequency_cm-1": 371, "symmetry": "Ag", "relative_intensity": null, "raman_active": true, "kinetic_energy": "O 90%"}, {"frequency_cm-1": 374, "symmetry": "Bg", "relative_intensity": null, "raman_active": true, "kinetic_energy": "H 86%", "motion": "turns NH₄ groups"}, {"frequency_cm-1": 386, "symmetry": "Au (∥ b)", "relative_intensity": 6, "raman_active": false, "kinetic_energy": "O 60%, Fe 25%"}, {"frequency_cm-1": 405, "symmetry": "Bu (⊥ b)", "relative_intensity": 2, "raman_active": false, "kinetic_energy": "O 55%, H 35%"}, {"frequency_cm-1": 426, "symmetry": "Bg", "relative_intensity": null, "raman_active": true, "kinetic_energy": "O 64%, P 34%"}, {"frequency_cm-1": 444, "symmetry": "Ag", "relative_intensity": null, "raman_active": true, "kinetic_energy": "O 85%, P 15%"}, {"frequency_cm-1": 447, "symmetry": "Au (∥ b)", "relative_intensity": 8, "raman_active": false, "kinetic_energy": "O 61%, P 20%, Fe 17%"}, {"frequency_cm-1": 450, "symmetry": "Bg", "relative_intensity": null, "raman_active": true, "kinetic_energy": "O 77%, P 22%"}, {"frequency_cm-1": 457, "symmetry": "Bu (⊥ b)", "relative_intensity": 3, "raman_active": false, "kinetic_energy": "O 61%, P 26%"}, {"frequency_cm-1": 484, "symmetry": "Au (∥ b)", "relative_intensity": 0, "raman_active": false, "kinetic_energy": "O 79%"}, {"frequency_cm-1": 486, "symmetry": "Bu (⊥ b)", "relative_intensity": 2, "raman_active": false, "kinetic_energy": "O 72%, P 20%"}, {"frequency_cm-1": 498, "symmetry": "Ag", "relative_intensity": null, "raman_active": true, "kinetic_energy": "O 82%, P 18%"}, {"frequency_cm-1": 500, "symmetry": "Bg", "relative_intensity": null, "raman_active": true, "kinetic_energy": "O 60%, P 39%"}, {"frequency_cm-1": 524, "symmetry": "Ag", "relative_intensity": null, "raman_active": true, "kinetic_energy": "O 67%, P 32%"}, {"frequency_cm-1": 529, "symmetry": "Bg", "relative_intensity": null, "raman_active": true, "kinetic_energy": "O 82%, P 17%"}, {"frequency_cm-1": 547, "symmetry": "Bu (⊥ b)", "relative_intensity": 14, "raman_active": false, "kinetic_energy": "O 56%, P 32%"}, {"frequency_cm-1": 549, "symmetry": "Au (∥ b)", "relative_intensity": 2, "raman_active": false, "kinetic_energy": "O 63%, P 29%"}, {"frequency_cm-1": 572, "symmetry": "Ag", "relative_intensity": null, "raman_active": true, "kinetic_energy": "O 81%, P 19%"}, {"frequency_cm-1": 574, "symmetry": "Au (∥ b)", "relative_intensity": 0, "raman_active": false, "kinetic_energy": "O 75%, P 19%"}, {"frequency_cm-1": 602, "symmetry": "Bg", "relative_intensity": null, "raman_active": true, "kinetic_energy": "O 74%, P 26%"}, {"frequency_cm-1": 604, "symmetry": "Bu (⊥ b)", "relative_intensity": 1, "raman_active": false, "kinetic_energy": "O 71%, P 25%"}, {"frequency_cm-1": 616, "symmetry": "Bu (⊥ b)", "relative_intensity": 22, "raman_active": false, "kinetic_energy": "O 82%"}, {"frequency_cm-1": 660, "symmetry": "Ag", "relative_intensity": null, "raman_active": true, "kinetic_energy": "O 78%, P 22%"}, {"frequency_cm-1": 665, "symmetry": "Au (∥ b)", "relative_intensity": 18, "raman_active": false, "kinetic_energy": "O 77%, H 17%"}, {"frequency_cm-1": 675, "symmetry": "Bg", "relative_intensity": null, "raman_active": true, "kinetic_energy": "O 82%, P 18%"}, {"frequency_cm-1": 720, "symmetry": "Au (∥ b)", "relative_intensity": 5, "raman_active": false, "kinetic_energy": "P 46%, O 45%"}, {"frequency_cm-1": 723, "symmetry": "Ag", "relative_intensity": null, "raman_active": true, "kinetic_energy": "O 56%, P 44%"}, {"frequency_cm-1": 773, "symmetry": "Bu (⊥ b)", "relative_intensity": 0, "raman_active": false, "kinetic_energy": "P 58%, O 40%", "motion": "stretches P–O"}, {"frequency_cm-1": 788, "symmetry": "Bg", "relative_intensity": null, "raman_active": true, "kinetic_energy": "P 55%, O 45%", "motion": "stretches P–O"}, {"frequency_cm-1": 940, "symmetry": "Bg", "relative_intensity": null, "raman_active": true, "kinetic_energy": "O 82%, P 18%", "motion": "stretches P–O"}, {"frequency_cm-1": 957, "symmetry": "Bu (⊥ b)", "relative_intensity": 28, "raman_active": false, "kinetic_energy": "O 79%, P 17%", "motion": "stretches P–O"}, {"frequency_cm-1": 993, "symmetry": "Ag", "relative_intensity": null, "raman_active": true, "kinetic_energy": "O 76%, P 24%", "motion": "stretches P–O"}, {"frequency_cm-1": 993, "symmetry": "Au (∥ b)", "relative_intensity": 4, "raman_active": false, "kinetic_energy": "O 80%, P 17%", "motion": "stretches P–O"}, {"frequency_cm-1": 1031, "symmetry": "Au (∥ b)", "relative_intensity": 1, "raman_active": false, "kinetic_energy": "O 84%", "motion": "stretches P–O"}, {"frequency_cm-1": 1044, "symmetry": "Bu (⊥ b)", "relative_intensity": 10, "raman_active": false, "kinetic_energy": "O 79%, P 19%", "motion": "stretches P–O"}, {"frequency_cm-1": 1044, "symmetry": "Ag", "relative_intensity": null, "raman_active": true, "kinetic_energy": "O 97%", "motion": "stretches P–O"}, {"frequency_cm-1": 1068, "symmetry": "Bg", "relative_intensity": null, "raman_active": true, "kinetic_energy": "O 84%, P 16%", "motion": "stretches P–O"}, {"frequency_cm-1": 1082, "symmetry": "Au (∥ b)", "relative_intensity": 0, "raman_active": false, "kinetic_energy": "H 85%", "motion": "bends HO₂ groups"}, {"frequency_cm-1": 1082, "symmetry": "Bu (⊥ b)", "relative_intensity": 1, "raman_active": false, "kinetic_energy": "H 95%", "motion": "bends HO₂ groups"}, {"frequency_cm-1": 1100, "symmetry": "Au (∥ b)", "relative_intensity": 4, "raman_active": false, "kinetic_energy": "O 70%, P 24%", "motion": "stretches P–O"}, {"frequency_cm-1": 1112, "symmetry": "Ag", "relative_intensity": null, "raman_active": true, "kinetic_energy": "O 64%, P 36%", "motion": "stretches P–O"}, {"frequency_cm-1": 1117, "symmetry": "Ag", "relative_intensity": null, "raman_active": true, "kinetic_energy": "O 69%, P 31%", "motion": "stretches P–O"}, {"frequency_cm-1": 1133, "symmetry": "Bu (⊥ b)", "relative_intensity": 47, "raman_active": false, "kinetic_energy": "O 56%, P 43%", "motion": "stretches P–O"}, {"frequency_cm-1": 1142, "symmetry": "Au (∥ b)", "relative_intensity": 18, "raman_active": false, "kinetic_energy": "O 56%, P 40%", "motion": "stretches P–O"}, {"frequency_cm-1": 1143, "symmetry": "Bg", "relative_intensity": null, "raman_active": true, "kinetic_energy": "O 59%, P 40%", "motion": "stretches P–O"}, {"frequency_cm-1": 1159, "symmetry": "Bg", "relative_intensity": null, "raman_active": true, "kinetic_energy": "O 60%, P 39%", "motion": "stretches P–O"}, {"frequency_cm-1": 1173, "symmetry": "Bu (⊥ b)", "relative_intensity": 27, "raman_active": false, "kinetic_energy": "O 55%, P 44%", "motion": "stretches P–O"}, {"frequency_cm-1": 1192, "symmetry": "Ag", "relative_intensity": null, "raman_active": true, "kinetic_energy": "O 65%, P 34%", "motion": "stretches P–O"}, {"frequency_cm-1": 1257, "symmetry": "Bu (⊥ b)", "relative_intensity": 12, "raman_active": false, "kinetic_energy": "O 37%, P 33%, H 29%", "motion": "stretches P–O"}, {"frequency_cm-1": 1281, "symmetry": "Bg", "relative_intensity": null, "raman_active": true, "kinetic_energy": "O 57%, P 41%", "motion": "stretches P–O"}, {"frequency_cm-1": 1308, "symmetry": "Au (∥ b)", "relative_intensity": 0, "raman_active": false, "kinetic_energy": "H 39%, O 33%, P 27%", "motion": "stretches P–O"}, {"frequency_cm-1": 1426, "symmetry": "Bg", "relative_intensity": null, "raman_active": true, "kinetic_energy": "H 85%", "motion": "bends NH₄ groups"}, {"frequency_cm-1": 1427, "symmetry": "Bu (⊥ b)", "relative_intensity": 5, "raman_active": false, "kinetic_energy": "H 92%", "motion": "bends HO₂ groups"}, {"frequency_cm-1": 1435, "symmetry": "Au (∥ b)", "relative_intensity": 1, "raman_active": false, "kinetic_energy": "H 94%", "motion": "bends HO₂ groups"}, {"frequency_cm-1": 1437, "symmetry": "Bu (⊥ b)", "relative_intensity": 4, "raman_active": false, "kinetic_energy": "H 87%", "motion": "bends NH₄ groups"}, {"frequency_cm-1": 1475, "symmetry": "Au (∥ b)", "relative_intensity": 8, "raman_active": false, "kinetic_energy": "H 86%", "motion": "bends NH₄ groups"}, {"frequency_cm-1": 1480, "symmetry": "Ag", "relative_intensity": null, "raman_active": true, "kinetic_energy": "H 86%", "motion": "bends NH₄ groups"}, {"frequency_cm-1": 1508, "symmetry": "Bg", "relative_intensity": null, "raman_active": true, "kinetic_energy": "H 86%", "motion": "bends NH₄ groups"}, {"frequency_cm-1": 1514, "symmetry": "Bu (⊥ b)", "relative_intensity": 3, "raman_active": false, "kinetic_energy": "H 88%", "motion": "bends NH₄ groups"}, {"frequency_cm-1": 1697, "symmetry": "Au (∥ b)", "relative_intensity": 0, "raman_active": false, "kinetic_energy": "H 100%", "motion": "bends NH₄ groups"}, {"frequency_cm-1": 1700, "symmetry": "Ag", "relative_intensity": null, "raman_active": true, "kinetic_energy": "H 100%", "motion": "bends NH₄ groups"}, {"frequency_cm-1": 1744, "symmetry": "Ag", "relative_intensity": null, "raman_active": true, "kinetic_energy": "H 100%", "motion": "bends NH₄ groups"}, {"frequency_cm-1": 1750, "symmetry": "Au (∥ b)", "relative_intensity": 0, "raman_active": false, "kinetic_energy": "H 100%", "motion": "bends NH₄ groups"}, {"frequency_cm-1": 3197, "symmetry": "Au (∥ b)", "relative_intensity": 18, "raman_active": false, "kinetic_energy": "H 97%", "motion": "stretches N–H"}, {"frequency_cm-1": 3200, "symmetry": "Ag", "relative_intensity": null, "raman_active": true, "kinetic_energy": "H 97%", "motion": "stretches N–H"}, {"frequency_cm-1": 3216, "symmetry": "Bu (⊥ b)", "relative_intensity": 21, "raman_active": false, "kinetic_energy": "H 91%", "motion": "stretches N–H antisymmetrically"}, {"frequency_cm-1": 3221, "symmetry": "Bg", "relative_intensity": null, "raman_active": true, "kinetic_energy": "H 91%", "motion": "stretches N–H antisymmetrically"}, {"frequency_cm-1": 3475, "symmetry": "Ag", "relative_intensity": null, "raman_active": true, "kinetic_energy": "H 94%", "motion": "stretches N–H"}, {"frequency_cm-1": 3475, "symmetry": "Au (∥ b)", "relative_intensity": 8, "raman_active": false, "kinetic_energy": "H 94%", "motion": "stretches N–H"}, {"frequency_cm-1": 3511, "symmetry": "Bu (⊥ b)", "relative_intensity": 3, "raman_active": false, "kinetic_energy": "H 92%", "motion": "stretches N–H antisymmetrically"}, {"frequency_cm-1": 3514, "symmetry": "Bg", "relative_intensity": null, "raman_active": true, "kinetic_energy": "H 92%", "motion": "stretches N–H antisymmetrically"}]}}, "ground_state": {"method": "r²SCAN+U", "program": "dft", "energy_above_hull_meV_per_atom": 0, "magnetic_order": "antiferromagnetic"}, "notes_on_the_results": {"notes": ["The mode at 392i cm⁻¹ would give the strongest line if its frequency were real. No line or strength counts as a value, since the structure is unstable.", "The Born charges, as means over directions and each element's atoms, are −0.58 for N, 0.61 for H, 3.93 for Fe, 3.78 for P and −1.77 for O. A line's dipole needn't follow from the mean Born charges, since their principal values run from 0.20 to 2.90 for H, from 3.09 to 4.53 for Fe, from 2.89 to 4.75 for P and from −3.52 to −0.84 for O.", "An imaginary frequency means that in r²SCAN+U the crystal would distort along that vibration. Moving the atoms along the vibration at 392i cm⁻¹ would lower the space group to Cc.", "A proton lies in a short hydrogen bond, which harmonic vibrations describe poorly."]}, "run_times": {"this_property": ["r²SCAN+U finite-difference Γ-point phonons with their ground state (40 atoms, 24 k-points, spin-polarised): 43 min on 16 vCPUs (Intel Xeon).", "r²SCAN+U single point with Berry-phase polarisation, 61 runs (40 atoms, 3×3×3 k-mesh, spin-polarised): 12 to 79 s each on 16 vCPUs, summing to 27 min.", "HSE06 single point (40 atoms, 9 k-points, spin-polarised): 24 s on 16 vCPUs (AMD EPYC).", "HSE06 DFPT permittivity and Born charges with their ground state (40 atoms, 9 k-points, further k-points of its own for the field's response, spin-polarised): 13 min on 32 vCPUs (Intel Xeon).", "Together these used 26 vCPU-hours."]}}